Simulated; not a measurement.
{"series": "Ions by the loss of X from TePhX, in the gas", "what_changes": "the ligand X", "about": "These values are gathered from the members' own records, and the series may have further members that aren't given here. A pair of members is compared in the methods that have both. The methods disagree on it if two put it in opposite orders, each by more than any stated margin, and it's otherwise too close to tell if one is within that margin. Signs are counted likewise. A percentage is null where the mean size is within the margin. Agreement between methods doesn't show that they're right.", "quantities": [{"quantity": "the threshold at 0 K of dissociative attachment, with the electron on what is lost, in eV", "methods_and_checks": ["A threshold is the least energy that an electron has to bring for the parts at rest, with no barrier or resonance calculated, and a negative one means that the step gives out energy. Single points in PySCF, in a triple-zeta basis with diffuse functions (quadruple zeta for CCSD(T)), on ωB97X-D3(BJ) structures, with a shared spin–orbit shift and, unless the value is vertical, zero-point energy. A member may never have been made. Each ion has the lowest form that any start reached. Other isomers weren't searched for, and may lie lower. Thresholds of attachment aren't checked against measurements."], "members": [{"member": "e⁻ + TeHPh → TePh + H⁻ (X = H)", "ωB97M-V": 1.84, "PBE0-D3(BJ)": 1.96, "r²SCAN-D4": 1.87, "B2GP-PLYP-D3(BJ)": 2.05, "CCSD(T)": 1.93}, {"member": "e⁻ + TeMePh → TePh + CH3⁻ (X = Me)", "ωB97M-V": 2.07, "PBE0-D3(BJ)": 2.21, "r²SCAN-D4": 2.1, "B2GP-PLYP-D3(BJ)": 2.16, "CCSD(T)": 2.1}, {"member": "e⁻ + TePh2 → TePh + Ph⁻ (X = Ph)", "ωB97M-V": 1.53, "PBE0-D3(BJ)": 1.71, "r²SCAN-D4": 1.61, "B2GP-PLYP-D3(BJ)": 1.72}, {"member": "e⁻ + TePhCl → TePh + Cl⁻ (X = Cl)", "ωB97M-V": -1.03, "PBE0-D3(BJ)": -0.94, "r²SCAN-D4": -1.01, "B2GP-PLYP-D3(BJ)": -0.96, "CCSD(T)": -0.96}], "agreement": {"margin": 0.05, "all methods": {"on_each_member's_sign": {"agree": 4, "disagree": 0}, "on_each_pair's_order": {"agree": 6, "disagree": 0}}, "PBE0-D3(BJ) against ωB97M-V": {"on_each_member's_sign": {"agree": 4, "disagree": 0}, "on_each_pair's_order": {"agree": 6, "disagree": 0}, "mean_difference": 0.133, "mean_absolute_difference_as_percent_of_the_mean_size": 8.2, "mean_absolute_difference_in_changes_between_members_as_percent_of_their_mean_size": 3.0}, "r²SCAN-D4 against ωB97M-V": {"on_each_member's_sign": {"agree": 4, "disagree": 0}, "on_each_pair's_order": {"agree": 6, "disagree": 0}, "mean_difference": 0.04, "mean_absolute_difference_as_percent_of_the_mean_size": 2.5, "mean_absolute_difference_in_changes_between_members_as_percent_of_their_mean_size": 1.9}, "B2GP-PLYP-D3(BJ) against ωB97M-V": {"on_each_member's_sign": {"agree": 4, "disagree": 0}, "on_each_pair's_order": {"agree": 6, "disagree": 0}, "mean_difference": 0.14, "mean_absolute_difference_as_percent_of_the_mean_size": 8.7, "mean_absolute_difference_in_changes_between_members_as_percent_of_their_mean_size": 5.4}, "CCSD(T) against ωB97M-V": {"on_each_member's_sign": {"agree": 3, "disagree": 0}, "on_each_pair's_order": {"agree": 3, "disagree": 0}, "mean_difference": 0.0633, "mean_absolute_difference_as_percent_of_the_mean_size": 3.8, "mean_absolute_difference_in_changes_between_members_as_percent_of_their_mean_size": 1.9}}}, {"quantity": "the threshold at 0 K of dissociative ionisation, in eV", "methods_and_checks": ["A threshold is the least energy that an electron has to bring for the parts at rest, with no barrier or resonance calculated, and a negative one means that the step gives out energy. Single points in PySCF, in a triple-zeta basis with diffuse functions (quadruple zeta for CCSD(T)), on ωB97X-D3(BJ) structures, with a shared spin–orbit shift and, unless the value is vertical, zero-point energy. A member may never have been made. Each ion has the lowest form that any start reached. Other isomers weren't searched for, and may lie lower. The check that follows covers only the members that are marked as within it. On 16 measured thresholds of dissociative ionisation (of halomethanes, three hydrides and three carbonyls), ωB97M-V is off by a mean of 0.25 eV (2.1%), which passes the limit of 3% that was set beforehand, as do its trends."], "members": [{"member": "e⁻ + TeHPh → TePh⁺ + H + 2 e⁻ (X = H)", "ωB97M-V": 10.57, "PBE0-D3(BJ)": 10.4, "r²SCAN-D4": 10.36, "B2GP-PLYP-D3(BJ)": 10.44, "CCSD(T)": 10.62}, {"member": "e⁻ + TeMePh → TePh⁺ + CH3 + 2 e⁻ (X = Me)", "ωB97M-V": 10.09, "PBE0-D3(BJ)": 9.99, "r²SCAN-D4": 9.79, "B2GP-PLYP-D3(BJ)": 10.0, "CCSD(T)": 10.13}, {"member": "e⁻ + TePh2 → TePh⁺ + Ph + 2 e⁻ (X = Ph)", "ωB97M-V": 10.62, "PBE0-D3(BJ)": 10.48, "r²SCAN-D4": 10.27, "B2GP-PLYP-D3(BJ)": 10.67}, {"member": "e⁻ + TePhCl → TePh⁺ + Cl + 2 e⁻ (X = Cl)", "ωB97M-V": 10.53, "PBE0-D3(BJ)": 10.44, "r²SCAN-D4": 10.37, "B2GP-PLYP-D3(BJ)": 10.43, "CCSD(T)": 10.53}], "agreement": {"margin": 0.05, "all methods": {"on_each_member's_sign": {"agree": 4, "disagree": 0}, "on_each_pair's_order": {"agree": 3, "disagree": 2, "too_close_to_tell": 1}}, "PBE0-D3(BJ) against ωB97M-V": {"on_each_member's_sign": {"agree": 4, "disagree": 0}, "on_each_pair's_order": {"agree": 3, "disagree": 0, "too_close_to_tell": 3}, "mean_difference": -0.125, "mean_absolute_difference_as_percent_of_the_mean_size": 1.2, "mean_absolute_difference_in_changes_between_members_as_percent_of_their_mean_size": 17.2}, "r²SCAN-D4 against ωB97M-V": {"on_each_member's_sign": {"agree": 4, "disagree": 0}, "on_each_pair's_order": {"agree": 3, "disagree": 1, "too_close_to_tell": 2}, "mean_difference": -0.255, "mean_absolute_difference_as_percent_of_the_mean_size": 2.4, "mean_absolute_difference_in_changes_between_members_as_percent_of_their_mean_size": 40.5}, "B2GP-PLYP-D3(BJ) against ωB97M-V": {"on_each_member's_sign": {"agree": 4, "disagree": 0}, "on_each_pair's_order": {"agree": 4, "disagree": 0, "too_close_to_tell": 2}, "mean_difference": -0.0675, "mean_absolute_difference_as_percent_of_the_mean_size": 0.9, "mean_absolute_difference_in_changes_between_members_as_percent_of_their_mean_size": 33.7}, "CCSD(T) against ωB97M-V": {"on_each_member's_sign": {"agree": 3, "disagree": 0}, "on_each_pair's_order": {"agree": 2, "disagree": 0, "too_close_to_tell": 1}, "mean_difference": 0.03, "mean_absolute_difference_as_percent_of_the_mean_size": 0.3, "mean_absolute_difference_in_changes_between_members_as_percent_of_their_mean_size": 10.4}}}, {"quantity": "the threshold at 0 K of dissociative attachment, with the electron on what remains, in eV", "methods_and_checks": ["A threshold is the least energy that an electron has to bring for the parts at rest, with no barrier or resonance calculated, and a negative one means that the step gives out energy. Single points in PySCF, in a triple-zeta basis with diffuse functions (quadruple zeta for CCSD(T)), on ωB97X-D3(BJ) structures, with a shared spin–orbit shift and, unless the value is vertical, zero-point energy. A member may never have been made. Each ion has the lowest form that any start reached. Other isomers weren't searched for, and may lie lower. Thresholds of attachment aren't checked against measurements."], "members": [{"member": "e⁻ + TeHPh → TePh⁻ + H (X = H)", "ωB97M-V": 0.57, "PBE0-D3(BJ)": 0.51, "r²SCAN-D4": 0.5, "B2GP-PLYP-D3(BJ)": 0.5, "CCSD(T)": 0.54}, {"member": "e⁻ + TeMePh → TePh⁻ + CH3 (X = Me)", "ωB97M-V": 0.09, "PBE0-D3(BJ)": 0.11, "r²SCAN-D4": -0.08, "B2GP-PLYP-D3(BJ)": 0.06, "CCSD(T)": 0.05}, {"member": "e⁻ + TePh2 → TePh⁻ + Ph (X = Ph)", "ωB97M-V": 0.62, "PBE0-D3(BJ)": 0.6, "r²SCAN-D4": 0.41, "B2GP-PLYP-D3(BJ)": 0.72}, {"member": "e⁻ + TePhCl → TePh⁻ + Cl (X = Cl)", "ωB97M-V": 0.53, "PBE0-D3(BJ)": 0.56, "r²SCAN-D4": 0.5, "B2GP-PLYP-D3(BJ)": 0.49, "CCSD(T)": 0.45}], "agreement": {"margin": 0.05, "all methods": {"on_each_member's_sign": {"agree": 3, "disagree": 1}, "on_each_pair's_order": {"agree": 3, "disagree": 2, "too_close_to_tell": 1}}, "PBE0-D3(BJ) against ωB97M-V": {"on_each_member's_sign": {"agree": 4, "disagree": 0}, "on_each_pair's_order": {"agree": 3, "disagree": 0, "too_close_to_tell": 3}, "mean_difference": -0.0075, "mean_absolute_difference_as_percent_of_the_mean_size": 7.2, "mean_absolute_difference_in_changes_between_members_as_percent_of_their_mean_size": 19.0}, "r²SCAN-D4 against ωB97M-V": {"on_each_member's_sign": {"agree": 3, "disagree": 1}, "on_each_pair's_order": {"agree": 3, "disagree": 1, "too_close_to_tell": 2}, "mean_difference": -0.12, "mean_absolute_difference_as_percent_of_the_mean_size": 26.5, "mean_absolute_difference_in_changes_between_members_as_percent_of_their_mean_size": 39.3}, "B2GP-PLYP-D3(BJ) against ωB97M-V": {"on_each_member's_sign": {"agree": 4, "disagree": 0}, "on_each_pair's_order": {"agree": 4, "disagree": 0, "too_close_to_tell": 2}, "mean_difference": -0.01, "mean_absolute_difference_as_percent_of_the_mean_size": 13.3, "mean_absolute_difference_in_changes_between_members_as_percent_of_their_mean_size": 31.9}, "CCSD(T) against ωB97M-V": {"on_each_member's_sign": {"agree": 2, "disagree": 0, "too_close_to_tell": 1}, "on_each_pair's_order": {"agree": 2, "disagree": 0, "too_close_to_tell": 1}, "mean_difference": -0.05, "mean_absolute_difference_as_percent_of_the_mean_size": 12.6, "mean_absolute_difference_in_changes_between_members_as_percent_of_their_mean_size": 10.4}}}]}